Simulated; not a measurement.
{"formula": "SmNiGe", "space_group": "Pnma", "property": "orbital make-up of the electronic states", "method": {"name": "r²SCAN, with Löwdin's projections of the states", "program": "our DFT code", "known_error": "In our tests on 61 crystals, our DFT code and VASP agreed within 0.05 eV on a centre and 1 point on a share nine times in ten, but another choice of orbitals often changes a share by 10 to 60% of itself, and typically moves a centre by 0.1 eV, or by 0.3 for an early metal's d and 0.7 for a metal's p."}, "notes": ["Our DFT code projects the states on free atoms' orbitals, made orthogonal by Löwdin's method, and our own script averages over energy, so counts and shares are approximate.", "A shell's centre is the mean energy of the middle 80% of its filled states, over all its element's atoms, and its marks are the means around their 10% and 90% points. Its count includes its share of the bonds, so a formally empty shell has one too.", "Energies are from the Fermi level, and states are counted down to −12 eV, or −17 for Sm 5d, Ge 4s and Ge 4p. A shell may have gaps between its marks, so its centre is a mean and needn't be a level. Weight in a distant band can pull a mark far out, and the centre too.", "Densities of states are of both spins, and are converged to about 5%, except beside narrow peaks and in dips. Those at the Fermi level are averaged over about 0.1 eV, so beside a steep edge they take in its tail.", "The rest of the states lies in shells that aren't named, such as most elements' outer s, or in no orbital, as between the atoms. Most metals' empty p shells aren't projected on, so their neighbours' counts and shares take in part of that weight.", "The d shell of Sm is wide enough to take in part of the neighbours' states, so its weight in the filled states and at the Fermi level can be too high.", "The remaining notes are on the crystal's structure and ground state.", "A real form can lie above another if it is made at high pressure or temperature. DFT can also misrank two forms, as r²SCAN puts rutile above anatase, and hcp Co above bcc.", "Sm is calculated as trivalent, with its 4f electrons held in the core, so their moment and levels are left out. Its PAW file is pslibrary's, regenerated with an added f projector that was set by agreement with VASP."], "caution": "The crystal's structure or ground state is in some doubt; see the notes after the results.", "values": {"filled_shells": {"Sm 5d": {"electrons_per_atom": 2.3, "centre_eV": -2.46, "lower_mark_eV": -7.1, "upper_mark_eV": -0.4}, "Ni 3d": {"electrons_per_atom": 8.8, "centre_eV": -1.71, "lower_mark_eV": -2.8, "upper_mark_eV": -0.8}, "Ge 4s": {"electrons_per_atom": 1.4, "centre_eV": -8.72, "lower_mark_eV": -9.5, "upper_mark_eV": -5.9}, "Ge 4p": {"electrons_per_atom": 3.1, "centre_eV": -2.58, "lower_mark_eV": -4.4, "upper_mark_eV": -0.5}}, "states_at_the_fermi_level_per_eV_per_atom": 0.72, "mean_states_per_eV_per_atom_in_ranges_from_the_fermi_level": {"−1.5 to 0 eV": 1.13, "−0.3 to 0 eV": 0.85, "0 to 0.3 eV": 0.49, "0 to 1.5 eV": 0.47}, "shares_at_the_fermi_level_percent": {"Ni 3d": 38, "Sm 5d": 28, "Ge 4p": 27, "Ge 4s": 1, "the rest": 6}, "states_at_the_fermi_level_per_eV_per_atom_of_its_element": {"Sm 5d": 0.61, "Ni 3d": 0.83, "Ge 4s": 0.025, "Ge 4p": 0.57}}, "structure": {"cell": {"a": 7.123, "b": 4.274, "c": 7.268}, "sites": [["Sm", "4c", 0.0109, 0.25, 0.2055], ["Ni", "4c", 0.3103, 0.25, 0.9187], ["Ge", "4c", 0.1949, 0.25, 0.589]], "relaxed_in": "r²SCAN", "starting_structure": "a calculated one from the Materials Project"}, "ground_state": {"method": "r²SCAN", "program": "our DFT code", "energy_above_hull_meV_per_atom": 13, "magnetic_order_without_4f_moments": "none"}, "notes_on_the_results": {"notes": ["Within 1.5 eV of the Fermi level the density of states, per eV and atom and averaged over about 0.1 eV, is highest (2.57) at the lower end of that range. Within 1.5 eV of the Fermi level it is lowest (0.26) at +0.70 eV.", "The remaining notes are on the crystal's structure and ground state.", "The crystal lies 13 meV per atom above another structure of this formula, one from our own calculations in space group I4_1md."]}, "run_times": {"this_property": ["Our DFT code, r²SCAN single point with density of states (12 atoms, 200 k-points, 1,215-point k-mesh for the density of states): 47 s on 16 vCPUs (Intel Xeon)."]}}